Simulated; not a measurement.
{"formula": "NiV2F12", "space_group": "P-1", "property": "orbital make-up of the electronic states", "method": {"name": "r²SCAN+U+rVV10 (U = 2.4 eV on Ni and 1 eV on V), with Löwdin's projections of the states", "program": "our DFT code", "known_error": "In our tests on eleven compounds of Cr to Ni, VASP's U, which acts on other orbitals than our DFT code's, gave the d states 1 to 9 points more of the valence edge, in one made the lowest empty state another band's, and moved the d states' centre up by up to 0.4 eV and the anion's p down by up to 0.6 in the five where those were compared, while another choice of orbitals often changes a share by 10 to 60% of itself."}, "notes": ["Our DFT code projects the states on free atoms' orbitals, made orthogonal by Löwdin's method, and our own script averages over energy, so counts and shares are approximate.", "A shell's centre is the mean energy of the middle 80% of its filled states, over all its element's atoms, and its marks are the means around their 10% and 90% points. Its count includes its share of the bonds, so a formally empty shell has one too.", "What a shell has below the lowest energy that is counted, as in the 2s bands of N, O and F, is left out, so its count can be short.", "Energies are from the valence-band top, and states are counted down to −12 eV. A shell may have gaps between its marks, so its centre is a mean and needn't be a level. Weight in a distant band can pull a mark far out, and the centre too.", "The U lowers the filled states of the shell that it acts on and raises the empty ones, so these figures depend on its size.", "The shares of the highest filled and the lowest empty state are means over any states that are degenerate with them. Those within 0.3 eV can differ, since a flatter band nearby can outweigh that state.", "The rest of the states lies in shells that aren't named, such as most elements' outer s, or in no orbital, as between the atoms. Most metals' empty p shells aren't projected on, so their neighbours' counts and shares take in part of that weight.", "The remaining notes are on the crystal's structure and ground state.", "In our tests on five chlorides and bromides, the gap in r²SCAN with a U was up to 1.5 eV too narrow. We have tested no fluoride, whose gap may be several eV too narrow.", "r²SCAN+U+rVV10 can choose the wrong magnetic order, or give one to a crystal that really has none."], "caution": "The crystal's structure or ground state is in some doubt; see the notes after the results.", "structure": {"cell": {"a": 4.797, "b": 5.169, "c": 8.438, "alpha": 74.38, "beta": 89.78, "gamma": 62.85}, "sites": [["Ni", "1a", 0, 0, 0], ["V", "2i", 0.2608, 0.5115, 0.7359], ["F", "2i", 0.0232, 0.2707, 0.4344], ["F", "2i", 0.0032, 0.7342, 0.8672], ["F", "2i", 0.0698, 0.2659, 0.802], ["F", "2i", 0.438, 0.7404, 0.7078], ["F", "2i", 0.4629, 0.7383, 0.066], ["F", "2i", 0.4816, 0.7331, 0.3627]], "relaxed_in": "r²SCAN+U+rVV10 (U = 2.4 eV on Ni and 1 eV on V)", "starting_structure": "a guess, made by putting other elements into another crystal's structure, and relaxing or resizing it with learned potentials"}, "values": {"filled_shells": {"Ni 3d": {"electrons_per_atom": 8.1, "centre_eV": -1.45, "lower_mark_eV": -4.6, "upper_mark_eV": -0.1}, "V 3d": {"electrons_per_atom": 2.6, "centre_eV": -4.53, "lower_mark_eV": -5.4, "upper_mark_eV": -3.2}, "F 2p": {"electrons_per_atom": 5.5, "centre_eV": -2.93, "lower_mark_eV": -4.9, "upper_mark_eV": -1.4}}, "shares_within_0.3_eV_of_the_valence_band_top_percent": {"Ni 3d": 74, "F 2p": 24, "V 3d": 1}, "shares_within_0.3_eV_of_the_conduction_band_bottom_percent": {"V 3d": 73, "F 2p": 25, "the rest": 2}, "shares_of_the_highest_filled_state_percent": {"Ni 3d": 67, "F 2p": 32}, "shares_of_the_lowest_empty_state_percent": {"V 3d": 74, "F 2p": 22, "the rest": 3}, "other_spins_edge_below_the_valence_band_top_eV": 0.3, "other_spins_edge_above_the_conduction_band_bottom_eV": 0.03, "top_and_bottom_have_opposite_spins": true}, "ground_state": {"method": "r²SCAN+U+rVV10", "program": "our DFT code", "energy_above_hull_meV_per_atom": 0, "magnetic_order": "ferromagnetic", "kind_of_order_is_decided_in_this_method": false}, "notes_on_the_results": {"notes": ["The remaining notes are on the crystal's structure and ground state.", "The magnetic order is undecided, since the lowest states are too close to rank with confidence."]}, "run_times": {"this_property": ["Our DFT code, r²SCAN+U+rVV10 single point with density of states (15 atoms, 108 k-points, 1,183-point k-mesh for the density of states, spin-polarised): 81 s on 16 vCPUs (AMD EPYC)."]}}